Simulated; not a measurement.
{"defect": "a vacancy of O", "place": "4.6 Å from the electrode's outer plane at interface 1, in the monoclinic HfO₂", "stack": "monoclinic HfO₂(010) between TiN(001) electrodes with 7.5 more O per nm²", "series": ["A vacancy of O (4-fold in the interior), in a stack of monoclinic HfO₂(010) between TiN(001) electrodes with 7.5 more O per nm², by its depth"], "model": "The clean cell has 304 atoms and an area of 107 Å², with sides of 10.6 and 10.7 Å. It repeats the electrode and the oxide with no vacuum, so it's a shorted capacitor with two interfaces, whose outer planes of metal are 21.9 Å apart. The electrode is 5 atomic planes of rock-salt TiN(001). It's strained by +2.5% and −3.0% in the plane, to fit the oxide, which has r²SCAN's lattice. The oxide has 8 O atoms beyond its formula for each interface. From interface 1 to 2, its planes of 8 cations have 16, 16, 16, 16, 16, 16, 16 and 16 O atoms before, between and after them. The learned potential PET-MAD annealed its faces from 2200 K, with springs that kept the electrode whole and the layers from mixing. r²SCAN took the lowest of 3 such stacks, tried 14 local disturbances on it (none of the last round lowered it by over 0.06 eV), and relaxed its atoms and period. It is one model, and a real interface has many structures.", "method": "Plane-wave PAW DFT, with waves that fade out about a cutoff of 510 eV and end at 561, a shifted 2×2×1 k-mesh and 0.2 eV of Gaussian smearing, extrapolated to none. The meta-GGA r²SCAN and the screened hybrid HSE06 each relaxed all the atoms, and the meta-GGA LAK is a single point on r²SCAN's structures. Each functional's last run had a search for lower electronic states, and a free spin unless a note says otherwise. A hybrid gives the oxide the widest gap of these, and is the least suited to the metal. The learned potential PET-MAD relaxed 11 starts at this site. r²SCAN relaxed 1 of the resulting forms and the unrelaxed site, and then the lowest with its ions moved as for a higher and a lower charge. HSE06 began from r²SCAN's lowest, from any near rival of another charge, from the unrelaxed site, and with those moves if a level lay near the Fermi level. Before r²SCAN's lowest form was chosen, another learned potential relaxed 64 distortions of the best so far, which gave no new form to try. The lattice is the clean stack's. Every formation energy includes r²SCAN's step to a 4×4×1 mesh, which is −0.04 eV. The oxide's band edges are its bulk's in the same functional, lined up by the potential at its inner atoms. The cell is neutral, so any charge on the defect comes from the electrodes, whose Fermi level sets it. Every value is for this cell's 9.4 × 10¹³ defects per cm², with no correction to a lone defect. Inside the oxide that density favours smaller charges, lowers a positive defect's levels and raises a negative one's. No value has vibrations or temperature.", "known_errors": "Against 10 measured barriers for electrons, in stacks with stoichiometric interfaces, HSE06 was 1.34 eV off on average (42% of their size), mostly too low. That failed our check, as it did no better between like cases than predicting no change. Against 8 measured barriers for electrons, in stacks with oxidised interfaces, HSE06 was 0.80 eV off on average (25% of their size), mostly too low. That failed our check, as it did no better between like cases than predicting no change. A defect's shift of the barrier had the measured sign in 9 of 9 cases in HSE06, as a median over sites, though 7 of those medians were under 0.1 eV. No formation energy or size of a shift was checked. Where this model's barriers differ from a real gate's, a defect inside the oxide can take another charge there, and its energy differs by about its charge times that. In r²SCAN, doubling the cell's area (at one k-point) lowered the formation energies of charged defects inside the oxide by 0.07 to 0.21 eV in HfO₂ (four cases, averaging 3.5% of their mean size) and by 0.4 to 0.5 eV in SiO₂ (three, 23%). It moved two in amorphous Al₂O₃ by −0.1 and +0.7 eV, the second of which had rebuilt the small cell's glass, and two at an interface by up to 0.06 eV. A harder search, from other random starts, agreed within 0.02 eV in 22 of 23 sampled cases, and lowered one O vacancy in a glass by 1.4 eV (23%). Both used only PET-MAD. Further starts from another learned potential lowered 5 of 50 cases by over 0.1 eV, by a median of 0.4 eV (19%) and up to 4.8, and the method says whether this case had those. No search annealed, so a lower form can still be missed, above all in a glass.", "notes": ["It's only metastable here: a relaxation in which the vacancy hopped or its surroundings rebonded gave a lower formation energy, of about 1.10 eV in HSE06 and about 1.59 eV in r²SCAN."], "conventions": "A formation energy exchanges atoms with O₂ molecules. Edges and peaks count from the Fermi level, and the near atoms' places from the defect, with z rising through the oxide from interface 1 to 2. The barrier runs from the Fermi level to the oxide's conduction edge, and HSE06's is for its own relaxed stack. The bands' shift fades towards a far electrode because the two are shorted. A peak is one in the density of Kohn–Sham states on the oxide's atoms near the defect, between −5 and +2.8 eV, and isn't a charge transition level. An orbital of both spins that lay wholly on those atoms would count as two states. The defect's charge state counts from the clean site, and is inferred from the count of electrons, the spin and the electrode's gain of Bader electrons, where those agree. Other charge states are given if they were found within 0.7 eV in r²SCAN, or 0.35 in HSE06. The electrode's gain is a tenth to four fifths of the charge, since the oxide's polarisation offsets part of it, and its outer layer can take part. The energy of moving this site's O atom elsewhere is the vacancy's formation energy plus that of the O in its new place, in a separate cell with r²SCAN's structure, so the two don't interact. A negative scavenging energy means that the electrode's interior would take it. An O that is added at the interface often takes another's site and pushes that one along it or into the oxide, so its energy depends on this model's structure.", "the_site_in_the_clean_stack_in_r²SCAN": [{"atom": "O143", "bonds_angstrom": ["Hf 2.07", "Hf 2.10", "Hf 2.23", "Hf 2.29"], "bader_charge": -1.38}], "formation_energy_eV": {"HSE06": 6.02, "LAK": 6.12, "r²SCAN": 6.09}, "inferred_charge_state": {"HSE06": "+1", "LAK": "+1", "r²SCAN": "+1"}, "other_charge_states_found_eV_higher": {"HSE06": {"0": 0.11}}, "scavenging_energies_eV": {"on an inner site of the electrode's N, which is pushed towards the interface or into it": {"HSE06": 5.44, "LAK": 5.55, "r²SCAN": 5.39}, "in a vacancy of N that the electrode already has": {"HSE06": 1.27, "LAK": 0.93, "r²SCAN": 0.91}}, "moving_its_O_to_the_nearer_interface_eV": {"HSE06": 3.75, "LAK": 3.87, "r²SCAN": 3.79}, "electron_barrier_of_the_clean_interface_eV": {"HSE06": 2.16, "LAK": 2.04, "r²SCAN": 1.93}, "agreement_of_the_functionals": {"formation_energy": "the same sign in all, with a spread of 0.10 eV, or 2% of its mean size"}, "relaxed_structure": {"HSE06": {"bonds_angstrom": {"Hf153": {"O138": 1.99, "O161": 2.03, "O166": 2.09, "O149": 2.16, "O148": 2.21, "O169": 2.25}, "Hf131": {"O121": 1.97, "O291": 2.0, "O139": 2.05, "O294": 2.07, "O148": 2.08}, "Hf159": {"O176": 1.99, "O151": 2.03, "O147": 2.1, "O163": 2.12, "O169": 2.13, "O165": 2.25}, "Hf133": {"O125": 1.99, "O121": 2.07, "O149": 2.14, "O137": 2.14, "O290": 2.2, "O147": 2.2, "O292": 2.33}}, "distances_across_the_vacancy_angstrom": {"Hf153–Hf131": {"now": 3.38, "clean": 3.33}, "Hf131–Hf133": {"now": 3.53, "clean": 3.39}, "Hf159–Hf133": {"now": 3.65, "clean": 3.48}, "Hf153–Hf159": {"now": 3.64, "clean": 3.52}, "Hf153–Hf133": {"now": 3.64, "clean": 3.56}, "Hf131–Hf159": {"now": 4.07, "clean": 3.91}}, "largest_move_of_a_host_atom_angstrom": {"within 5 Å": 0.29, "beyond": 0.11}, "near_atoms_angstrom": {"Hf153": [1.25, -1.31, 1.03], "Hf131": [1.3, 0.91, -1.52], "O121": [-0.5, 0.4, -2.14], "Hf159": [-1.49, 1.06, 1.43], "Hf133": [-1.48, -1.27, -1.39], "O149": [-0.3, -2.4, -0.02], "O169": [-0.26, -0.37, 2.42], "O148": [2.55, 0.13, -0.04], "O147": [-2.59, 0.13, -0.1], "O163": [0.28, 2.06, 2.04], "O151": [-1.28, 2.63, 0.16], "O139": [1.38, 2.71, -0.54], "O138": [2.33, -2.36, -0.27], "O292": [0.27, -2.08, -2.7], "O166": [2.43, -0.37, 2.48], "O294": [2.3, -0.47, -2.71], "O137": [-2.97, -2.3, -0.24], "O161": [1.0, -2.96, 2.17], "O165": [-2.9, -0.34, 2.47], "O291": [1.01, 2.07, -3.12], "O290": [-2.95, -0.33, -2.72], "O176": [-2.41, 2.09, 2.86], "O125": [-2.15, -2.78, -2.49]}}, "r²SCAN": {"bonds_angstrom": {"Hf153": {"O138": 1.99, "O161": 2.03, "O166": 2.08, "O149": 2.16, "O148": 2.23, "O169": 2.24}, "Hf131": {"O121": 1.96, "O291": 1.99, "O139": 2.05, "O294": 2.08, "O148": 2.08}, "Hf159": {"O176": 1.98, "O151": 2.02, "O147": 2.1, "O163": 2.13, "O169": 2.13, "O165": 2.25}, "Hf133": {"O125": 1.99, "O121": 2.07, "O149": 2.13, "O137": 2.15, "O147": 2.19, "O290": 2.2, "O292": 2.32}}, "distances_across_the_vacancy_angstrom": {"Hf153–Hf131": {"now": 3.36, "clean": 3.33}, "Hf131–Hf133": {"now": 3.54, "clean": 3.4}, "Hf159–Hf133": {"now": 3.64, "clean": 3.48}, "Hf153–Hf159": {"now": 3.64, "clean": 3.52}, "Hf153–Hf133": {"now": 3.63, "clean": 3.55}, "Hf131–Hf159": {"now": 4.04, "clean": 3.9}}, "largest_move_of_a_host_atom_angstrom": {"within 5 Å": 0.3, "beyond": 0.09}}}, "other_minima_without_the_electronic_search": {"HSE06": [{"eV_higher": 0.11}]}, "electrons": {"HSE06": {"oxide_edges_nearest_the_defect_in_the_clean_stack_eV": {"valence": -3.52, "conduction": 2.16}, "those_edges_as_the_layer_of_defects_shifts_them_eV": {"valence": -3.66, "conduction": 2.02}, "peaks_that_it_adds_in_that_gap": [{"eV": -0.98, "state": "filled", "states_on_the_near_atoms": 0.9, "mostly_on": ["Hf153", "Hf131", "O121"]}, {"eV": 1.04, "state": "empty", "states_on_the_near_atoms": 0.8, "mostly_on": ["Hf153", "Hf131", "Hf159"]}], "bader_electrons_gained_by_the_electrode": 0.39, "bader_charges": {"Hf153": 2.4, "Hf131": 2.56, "Hf159": 2.68, "Hf133": 2.73}, "their_changes_from_the_clean_stack": {"Hf153": -0.36, "Hf131": -0.18, "Hf159": -0.09, "Hf133": -0.06}, "spin_on_the_near_atoms_muB": 0.88, "shift_of_the_oxide's_bands_eV_by_distance_from_that_interface": {"5 Å": -0.14, "9 Å": -0.15, "12 Å": -0.12, "15 Å": -0.09, "18 Å": -0.06}}, "LAK": {"oxide_edges_nearest_the_defect_in_the_clean_stack_eV": {"valence": -2.76, "conduction": 2.04}, "those_edges_as_the_layer_of_defects_shifts_them_eV": {"valence": -2.9, "conduction": 1.9}, "peaks_that_it_adds_in_that_gap": [{"eV": -0.74, "state": "filled", "states_on_the_near_atoms": 0.8, "mostly_on": ["Hf153", "Hf131", "O121"]}, {"eV": 0.93, "state": "empty", "states_on_the_near_atoms": 0.8, "mostly_on": ["Hf153", "Hf131", "Hf159"]}], "bader_electrons_gained_by_the_electrode": 0.38, "bader_charges": {"Hf153": 2.38, "Hf131": 2.55, "Hf159": 2.69, "Hf133": 2.74}, "their_changes_from_the_clean_stack": {"Hf153": -0.39, "Hf131": -0.2, "Hf159": -0.09, "Hf133": -0.05}, "spin_on_the_near_atoms_muB": 0.87, "shift_of_the_oxide's_bands_eV_by_distance_from_that_interface": {"5 Å": -0.14, "9 Å": -0.16, "12 Å": -0.12, "15 Å": -0.09, "18 Å": -0.05}}, "r²SCAN": {"oxide_edges_nearest_the_defect_in_the_clean_stack_eV": {"valence": -2.65, "conduction": 1.93}, "those_edges_as_the_layer_of_defects_shifts_them_eV": {"valence": -2.79, "conduction": 1.79}, "peaks_that_it_adds_in_that_gap": [{"eV": -0.56, "state": "filled", "states_on_the_near_atoms": 0.8, "mostly_on": ["Hf153", "Hf131", "O121"]}, {"eV": 0.88, "state": "empty", "states_on_the_near_atoms": 0.8, "mostly_on": ["Hf153", "Hf131", "Hf159"]}], "bader_electrons_gained_by_the_electrode": 0.36, "bader_charges": {"Hf153": 2.35, "Hf131": 2.5, "Hf159": 2.64, "Hf133": 2.69}, "their_changes_from_the_clean_stack": {"Hf153": -0.36, "Hf131": -0.19, "Hf159": -0.09, "Hf133": -0.06}, "spin_on_the_near_atoms_muB": 0.86, "shift_of_the_oxide's_bands_eV_by_distance_from_that_interface": {"5 Å": -0.14, "9 Å": -0.16, "12 Å": -0.12, "15 Å": -0.09, "18 Å": -0.05}}}, "run_times": ["search of the defect's forms with the learned potential PET-MAD, 5 runs (303 to 305 atoms): 111 to 719 s each on 16 vCPUs (AMD EPYC, Intel Xeon).", "relaxation with r²SCAN, 19 runs (303 to 305 atoms): 142 to 1,167 s each on 16 vCPUs (AMD EPYC, Intel Xeon).", "single point with r²SCAN, 11 runs (303 to 305 atoms): 286 to 2,221 s each on 32 vCPUs (AMD EPYC, AMD EPYC 9755).", "relaxation with r²SCAN, 4 runs (303 atoms): 990 to 2,433 s each on 32 vCPUs (AMD EPYC, AMD EPYC 9755, Intel Xeon).", "relaxations with a learned potential, and not DFT, 5 runs (303 to 305 atoms): 11 to 22 s each on one shared H100.", "single point with r²SCAN (303 atoms): 2,879 s on 60 vCPUs (Intel Xeon).", "single point with HSE06, 6 runs (303 to 305 atoms): 528 to 1,421 s each on one H200.", "relaxation with HSE06 (304 atoms): 57 s on one H200.", "relaxation with HSE06, 6 runs (303 atoms): 1,274 to 5,558 s each on 60 vCPUs (Intel Xeon).", "single point with HSE06, 2 runs (303 atoms): 374 to 430 s each on one H100.", "single point with LAK, 6 runs (303 to 305 atoms): 719 to 2,530 s each on 32 vCPUs (AMD EPYC, AMD EPYC 9755).", "survey of an interstitial's places with the learned potential PET-MAD, 2 runs (305 atoms): 151 to 226 s each on 16 vCPUs (Intel Xeon).", "single point with PBEsol, 5 runs (303 to 305 atoms): 434 to 1,113 s each on 32 vCPUs (AMD EPYC, Intel Xeon)."]}